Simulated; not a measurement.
{"material": "C2/m CuAl(001) on Pm-3m VIr₃(100)", "family": "joints between two conductors", "design": {"substrate": "VIr3", "film": "CuAl", "fit": 1}, "method": "One abrupt interface between two stoichiometric slabs in vacuum, at 0 K, with the film strained to the substrate. Indices are on the axes of each space group's standard setting. Each crystal was relaxed beforehand in r²SCAN+rVV10 in VASP. The learned potential PET-MAD ranked its faces and endings, and with D3 chose the arrangement, and but for magnetic metals and some other magnets set the film's thinning and inner displacements and each slab's far face, which DFT holds as they are. r²SCAN+rVV10 in our DFT code (PAW, 480 eV, dipole correction) relaxed up to 6 Å on each side of the interface, and the same atoms of each slab alone, for up to three pairs of endings. The values are those of the pair with the highest work of separation less the cost of its two cuts, which is the potential's less what the bare slabs gain in DFT.", "check_against_measurements": {"summary": "The works were compared with published values for 30 pairs. The 6 pairs of solid elements, whose values rest on estimated surface energies, were 0.27 J/m² off (root mean square), but the 24 of a metal on a carbide, nitride or boride, mostly measured as liquid drops and then raised by 28% (the median by which the solid metals' calculated surface energies exceed their liquids' measured surface tensions), were 1.3 J/m² too high on average, and their differences hardly beat predicting none (1.15 against 1.26 J/m²). The work functions of 41 faces, nearly all of elements, were 0.31 eV off, and 0.11 eV too low on average. Works between other compounds, and the distance, are unchecked. About a fifth of the library was added after this comparison: most of its magnets, ordered alloys and semimetals, every crystal of over 24 atoms, and those with Pr, Nd or a noble gas.", "properties": {"work of separation": {"bar": "missed, with an error in a change of 1.18 J/m², against a bar of 0.45 and 1.44 for predicting no change", "least_change_taken_as_resolved": "1.45 J/m²"}, "contact potential": {"bar": "missed, with an error in a change of 0.41 eV, against a bar of 0.30 and 0.82 for predicting no change", "least_change_taken_as_resolved": "0.45 eV"}}}, "warnings": ["Nothing tests how far the two crystals would react in time, or whether this interface could be grown. Other faces, endings or oxygen contents can give very different values."], "caution": "Some of these results are doubtful; see the notes after them.", "substrate": {"formula": "VIr3", "space_group": "Pm-3m", "lattice_lengths_A": [3.8, 3.8, 3.8], "face": "(100)", "cells_in_the_ending": 1, "outer_planes_before_relaxing": "Ir₂, VIr at 1.9 Å", "on_the_relaxed_bare_face": "each element's outermost atom lies at a depth of 0.0 Å for Ir and 1.7 Å for V", "bare_work_function_eV": 5.18}, "film": {"formula": "CuAl", "space_group": "C2/m", "lattice_lengths_A": [11.932, 4.062, 6.834], "face": "(001)", "cells_in_the_ending": 1, "outer_planes_before_relaxing": "Cu₂, Al₂ at 1.4 Å, Al at 1.7 Å, Cu₂ at 3.0 Å", "on_the_relaxed_bare_face": "each element's outermost atom lies at a depth of 0.0 Å for Cu and 1.1 Å for Al", "note": "The lattice lengths are the unstrained crystal's, and the bare levels the strained film's.", "bare_work_function_eV": 4.44}, "fit": "3 cells of CuAl(001) on 5 of VIr₃(100), with [130] along [012], in 72.2 Å² and 170 atoms; the film is strained by +0.7% and −1.4% in the plane and +0.2% along its normal", "values": {"work_of_separation_J_per_m2": 4.66, "shortest_distance_across_A": 2.5, "contact_potential_eV": -0.74}, "standard_errors": {"work_of_separation_J_per_m2": 0.08, "contact_potential_eV": 0.28, "shortest_distance_across_A": 0.04}, "definitions": {"work_of_separation_J_per_m2": "The energy to part the interface into two relaxed slabs, with the film still strained.", "shortest_distance_across_A": "The shortest distance between an atom of the substrate and one of the film.", "contact_potential_eV": "The film's work function less the substrate's, on the bare faces that join.", "standard_errors": "Rough allowances for tied endings, a field in a slab, charge in r²SCAN's bands or a semimetal's gap on the k-mesh. They aren't statistical, and leave out the method's own error."}, "search": ["the learned potential PET-MAD, with D3's dispersion, relaxed 96 placings of 6 pairs of endings, and has a work of separation of 4.79 J/m² for this one", "VIr₃ ends, before relaxing and in one cell of its face, in Ir₂, VIr at 1.9 Å", "CuAl ends, before relaxing and in one cell of its face, in Cu₂, Al₂ at 1.4 Å, Al at 1.7 Å, Cu₂ at 3.0 Å"], "other_endings": ["in the same DFT with CuAl ending in CuAl₂, Cu₂ at 1.3 Å, Al₂ at 2.7 Å, which ranks 0.08 J/m² behind: contact potential −1.23 eV and work of separation 4.59 J/m², with a bare work function of 3.96 eV for CuAl and Al–Ir nearest across (its joined cell's furthest atom, of Al, moved 2.05 Å; less sure, for a rearranged joined cell)", "in the same DFT with VIr₃ ending in VIr, Ir₂ at 1.9 Å and CuAl ending in CuAl₂, Cu₂ at 1.3 Å, Al₂ at 2.7 Å, which ranks 0.15 J/m² behind: contact potential −1.29 eV and work of separation 4.51 J/m², with a bare work function of 5.25 eV for VIr₃, a bare work function of 3.96 eV for CuAl and Al–Ir nearest across (its joined cell's furthest atom, of Al, moved 2.16 Å; less sure, for a rearranged joined cell)", "another pair of endings ties with the first, in this ranking or in the potential's alone, so its values could have come first"], "bonding": "shortest distance across 2.50 Å (Al–Ir, the film's atom first); contacts within 1.17 times their covalent radii and 0.7 Å of both atoms' shortest: Al–Ir 22.2 per nm² at 2.50–2.74 Å, Cu–Ir 33.2 per nm² at 2.57–2.75 Å", "structure": {"cell_A": [[3.8, 7.599, 0.0], [-7.599, 3.8, 0.0], [0.0, 0.0, 44.8]], "symbols": "V Ir Ir Ir V Ir Ir Ir V Ir Ir Ir V Ir Ir Ir V Ir Ir Ir V Ir Ir Ir V Ir Ir Ir V Ir Ir Ir V Ir Ir Ir V Ir Ir Ir V Ir Ir Ir V Ir Ir Ir V Ir Ir Ir V Ir Ir Ir V Ir Ir Ir V Ir Ir Ir V Ir Ir Ir V Ir Ir Ir V Ir Ir Ir V Ir Ir Ir Al Cu Al Cu Cu Al Al Al Cu Cu Al Cu Al Cu Cu Al Al Al Cu Cu Al Cu Al Cu Cu Al Al Al Cu Cu Al Cu Al Cu Cu Al Al Al Cu Cu Al Cu Al Cu Cu Al Al Al Cu Cu Al Cu Al Cu Cu Al Al Al Cu Cu Al Cu Al Cu Cu Al Al Al Cu Cu Al Cu Al Cu Cu Al Al Al Cu Cu Al Cu Al Cu Cu Al Al Al Cu Cu", "substrate_atoms": 80, "positions_from_the_learned_potential_A": [[-3.79, 3.8, 7.41], [-1.9, 5.7, 7.3], [-3.8, 5.7, 9.17], [-1.9, 3.8, 9.17], [-3.8, 3.8, 11.18], [-1.9, 5.7, 11.09], [-3.8, 5.7, 13.01], [-1.9, 3.8, 13.01], [-3.8, 3.8, 14.91], [-1.9, 5.7, 14.91], [-3.8, 5.7, 16.79], [-1.9, 3.8, 16.79], [-3.79, 3.8, 18.73], [-1.89, 5.72, 18.7], [-3.79, 5.71, 20.5], [-1.89, 3.8, 20.51], [-3.79, 7.6, 7.41], [-1.9, 9.5, 7.3], [-3.8, 9.5, 9.17], [-1.9, 7.6, 9.17], [-3.8, 7.6, 11.18], [-1.9, 9.5, 11.09], [-3.8, 9.5, 13.01], [-1.9, 7.6, 13.01], [-3.8, 7.6, 14.91], [-1.9, 9.5, 14.91], [-3.8, 9.5, 16.78], [-1.9, 7.6, 16.78], [-3.8, 7.61, 18.73], [-1.89, 9.48, 18.71], [-3.8, 9.49, 20.53], [-1.92, 7.6, 20.6], [-7.59, 3.8, 7.41], [-5.7, 5.7, 7.3], [0.0, 1.9, 9.17], [-5.7, 3.8, 9.17], [-3.8, 11.4, 11.18], [-5.7, 5.7, 11.09], [0.0, 1.9, 13.01], [-5.7, 3.8, 13.01], [0.0, 0.0, 14.91], [-5.7, 5.7, 14.91], [-0.0, 1.9, 16.79], [-5.7, 3.8, 16.79], [-7.59, 3.8, 18.75], [-5.71, 5.71, 18.71], [0.0, 1.93, 20.58], [-5.7, 3.8, 20.53], [0.01, 3.8, 7.41], [1.9, 5.7, 7.3], [0.0, 5.7, 9.17], [-5.7, 7.6, 9.17], [0.0, 3.8, 11.18], [1.9, 5.7, 11.09], [0.0, 5.7, 13.01], [1.9, 3.8, 13.01], [0.0, 3.8, 14.91], [1.9, 5.7, 14.91], [0.0, 5.7, 16.78], [1.9, 3.8, 16.78], [0.0, 3.8, 18.72], [1.9, 5.7, 18.7], [0.01, 5.68, 20.54], [1.88, 3.81, 20.55], [0.01, 7.6, 7.41], [-1.9, 1.9, 7.3], [0.0, 9.5, 9.17], [1.9, 7.6, 9.17], [0.0, 7.6, 11.18], [-1.9, 1.9, 11.09], [-0.0, 9.5, 13.01], [1.9, 7.6, 13.01], [0.0, 7.6, 14.91], [-1.9, 1.9, 14.91], [0.0, 9.5, 16.79], [1.9, 7.6, 16.78], [-0.02, 7.61, 18.77], [-1.91, 1.89, 18.71], [-3.8, 1.92, 20.57], [1.92, 7.6, 20.54], [1.71, 8.37, 37.5], [1.01, 6.02, 37.47], [-6.01, 3.68, 37.34], [3.12, 6.72, 36.34], [0.16, 1.51, 36.27], [0.91, 5.99, 34.99], [-1.6, 0.93, 34.75], [-6.69, 3.45, 34.49], [0.4, 7.93, 33.29], [2.57, 6.54, 33.24], [-5.98, 5.8, 31.99], [-6.72, 3.44, 31.96], [-1.14, 1.08, 31.94], [0.44, 7.94, 30.69], [2.63, 6.57, 30.6], [-6.77, 3.41, 29.38], [0.84, 5.96, 29.15], [-1.69, 0.92, 28.92], [0.32, 1.56, 27.7], [-5.1, 3.99, 27.61], [-3.46, 11.01, 26.18], [-1.71, 0.9, 26.41], [1.28, 6.04, 26.23], [0.16, 1.82, 24.28], [-5.56, 3.97, 24.2], [2.06, 7.76, 24.1], [-7.56, 3.8, 22.24], [0.07, 7.54, 22.22], [1.85, 5.69, 22.43], [-1.83, 1.96, 22.4], [-4.62, 8.37, 37.5], [-5.32, 6.02, 37.47], [-0.94, 7.48, 37.34], [-3.22, 6.72, 36.34], [-2.38, 9.11, 36.27], [-5.42, 5.99, 34.99], [-4.14, 8.53, 34.75], [-1.62, 7.25, 34.49], [1.67, 4.13, 33.29], [-3.76, 6.54, 33.24], [-0.92, 9.6, 31.99], [-1.66, 7.24, 31.96], [-3.67, 8.68, 31.94], [1.71, 4.14, 30.69], [-3.71, 6.57, 30.6], [-1.7, 7.21, 29.38], [-5.5, 5.96, 29.15], [-4.22, 8.51, 28.92], [-2.22, 9.16, 27.7], [-0.03, 7.79, 27.61], [-2.27, 7.01, 26.41], [-4.29, 8.45, 26.39], [-5.27, 5.99, 26.05], [-1.97, 9.34, 25.26], [-0.09, 7.75, 25.17], [-4.1, 9.23, 24.09], [-2.03, 7.48, 23.74], [-5.63, 5.72, 22.36], [-3.94, 7.54, 22.37], [-2.0, 9.55, 22.45], [-3.35, 4.57, 37.5], [-4.06, 2.22, 37.47], [0.33, 3.68, 37.34], [-1.95, 2.92, 36.34], [-1.11, 5.31, 36.27], [-4.16, 2.19, 34.99], [-2.87, 4.73, 34.75], [-0.35, 3.45, 34.49], [-4.66, 4.13, 33.29], [-2.5, 2.74, 33.24], [0.35, 5.8, 31.99], [-0.39, 3.44, 31.96], [-2.4, 4.88, 31.94], [-4.62, 4.14, 30.69], [-2.44, 2.77, 30.6], [-0.43, 3.41, 29.38], [-4.23, 2.16, 29.15], [-2.96, 4.71, 28.92], [-0.95, 5.36, 27.7], [1.23, 3.99, 27.61], [-0.87, 3.29, 26.13], [-3.0, 4.7, 26.47], [-3.65, 2.39, 26.5], [-0.87, 5.39, 24.74], [1.32, 4.06, 24.6], [-3.34, 5.16, 24.19], [-0.08, 3.88, 22.45], [-3.75, 2.17, 23.85], [-3.79, 3.86, 22.29], [-1.9, 5.61, 22.33]], "relaxed_positions_A": [[-3.79, 3.8, 7.41], [-1.9, 5.7, 7.3], [-3.8, 5.7, 9.17], [-1.9, 3.8, 9.17], [-3.8, 3.8, 11.18], [-1.9, 5.7, 11.09], [-3.8, 5.7, 13.01], [-1.9, 3.8, 13.01], [-3.8, 3.8, 14.91], [-1.9, 5.7, 14.91], [-3.8, 5.7, 16.78], [-1.9, 3.8, 16.78], [-3.79, 3.8, 18.76], [-1.88, 5.71, 18.69], [-3.79, 5.7, 20.48], [-1.89, 3.8, 20.5], [-3.79, 7.6, 7.41], [-1.9, 9.5, 7.3], [-3.8, 9.5, 9.17], [-1.9, 7.6, 9.17], [-3.8, 7.6, 11.18], [-1.9, 9.5, 11.09], [-3.8, 9.5, 13.01], [-1.9, 7.6, 13.01], [-3.8, 7.6, 14.91], [-1.9, 9.5, 14.91], [-3.8, 9.5, 16.78], [-1.9, 7.6, 16.78], [-3.8, 7.6, 18.77], [-1.89, 9.49, 18.7], [-3.8, 9.49, 20.5], [-1.91, 7.6, 20.55], [-7.59, 3.8, 7.41], [-5.7, 5.7, 7.3], [0.0, 1.9, 9.17], [-5.7, 3.8, 9.17], [-3.8, 11.4, 11.18], [-5.7, 5.7, 11.09], [0.0, 1.9, 13.01], [-5.7, 3.8, 13.01], [0.0, 0.0, 14.91], [-5.7, 5.7, 14.91], [-0.0, 1.9, 16.79], [-5.7, 3.8, 16.78], [-7.59, 3.8, 18.77], [-5.71, 5.71, 18.71], [0.0, 1.93, 20.56], [-5.7, 3.8, 20.52], [0.01, 3.8, 7.41], [1.9, 5.7, 7.3], [0.0, 5.7, 9.17], [-5.7, 7.6, 9.17], [0.0, 3.8, 11.18], [1.9, 5.7, 11.09], [0.0, 5.7, 13.01], [1.9, 3.8, 13.01], [0.0, 3.8, 14.91], [1.9, 5.7, 14.91], [0.0, 5.7, 16.78], [1.9, 3.8, 16.78], [-0.0, 3.8, 18.74], [1.9, 5.7, 18.69], [0.01, 5.68, 20.53], [1.9, 3.81, 20.54], [0.01, 7.6, 7.41], [-1.9, 1.9, 7.3], [0.0, 9.5, 9.17], [1.9, 7.6, 9.17], [0.0, 7.6, 11.18], [-1.9, 1.9, 11.09], [0.0, 9.5, 13.01], [1.9, 7.6, 13.01], [0.0, 7.6, 14.91], [-1.9, 1.9, 14.91], [0.0, 9.5, 16.78], [1.9, 7.6, 16.78], [-0.02, 7.61, 18.77], [-1.91, 1.89, 18.7], [-3.8, 1.9, 20.56], [1.92, 7.59, 20.52], [1.73, 8.39, 37.6], [1.03, 6.04, 37.57], [-5.99, 3.7, 37.44], [3.14, 6.74, 36.44], [0.18, 1.54, 36.37], [0.93, 6.01, 35.09], [-1.58, 0.95, 34.85], [-6.67, 3.48, 34.59], [0.42, 7.95, 33.39], [2.59, 6.56, 33.34], [-5.96, 5.82, 32.09], [-6.7, 3.46, 32.06], [-1.12, 1.11, 32.04], [0.46, 7.96, 30.79], [2.65, 6.59, 30.7], [-6.75, 3.44, 29.48], [0.86, 5.99, 29.25], [-1.67, 0.94, 29.02], [0.34, 1.58, 27.8], [-5.08, 4.01, 27.71], [-3.4, 11.07, 26.23], [-1.69, 0.89, 26.52], [1.26, 6.06, 26.32], [0.15, 1.86, 24.24], [-5.64, 3.92, 24.11], [2.04, 7.79, 24.16], [-7.59, 3.8, 22.24], [0.07, 7.53, 22.21], [1.89, 5.7, 22.44], [-1.82, 1.95, 22.4], [-4.6, 8.39, 37.6], [-5.3, 6.04, 37.57], [-0.92, 7.5, 37.44], [-3.2, 6.74, 36.44], [-2.36, 9.13, 36.37], [-5.41, 6.01, 35.09], [-4.12, 8.55, 34.85], [-1.6, 7.28, 34.59], [1.69, 4.15, 33.39], [-3.74, 6.56, 33.34], [-0.9, 9.62, 32.09], [-1.64, 7.26, 32.06], [-3.65, 8.71, 32.04], [1.73, 4.16, 30.79], [-3.69, 6.59, 30.7], [-1.68, 7.24, 29.48], [-5.48, 5.99, 29.25], [-4.2, 8.54, 29.02], [-2.2, 9.18, 27.8], [-0.02, 7.81, 27.71], [-2.24, 7.05, 26.52], [-4.29, 8.45, 26.47], [-5.33, 5.98, 26.08], [-2.0, 9.33, 25.33], [-0.08, 7.77, 25.27], [-4.1, 9.24, 24.15], [-2.01, 7.46, 23.81], [-5.62, 5.72, 22.33], [-3.91, 7.55, 22.38], [-2.03, 9.52, 22.42], [-3.33, 4.59, 37.6], [-4.04, 2.24, 37.57], [0.35, 3.7, 37.44], [-1.93, 2.95, 36.44], [-1.09, 5.34, 36.37], [-4.14, 2.21, 35.09], [-2.85, 4.75, 34.85], [-0.33, 3.48, 34.59], [-4.65, 4.15, 33.39], [-2.48, 2.76, 33.34], [0.37, 5.82, 32.09], [-0.37, 3.46, 32.06], [-2.38, 4.91, 32.04], [-4.6, 4.16, 30.79], [-2.42, 2.79, 30.7], [-0.42, 3.44, 29.48], [-4.21, 2.19, 29.25], [-2.94, 4.74, 29.02], [-0.93, 5.38, 27.8], [1.25, 4.01, 27.71], [-0.81, 3.28, 26.19], [-2.99, 4.74, 26.56], [-3.65, 2.4, 26.53], [-0.92, 5.4, 24.89], [1.32, 4.09, 24.65], [-3.37, 5.09, 24.26], [-0.07, 3.9, 22.45], [-3.78, 2.13, 23.85], [-3.78, 3.84, 22.3], [-1.92, 5.62, 22.36]], "largest_force_eV_per_A": 0.034}, "notes_on_the_results": {"warnings": ["The joined cell has rearranged, moving an atom of Al in CuAl by 2.1 Å, and another search could end elsewhere."]}, "run_times": ["structure search with the learned potential PET-MAD and D3 (170 atoms): 566 s on 16 vCPUs (AMD EPYC).", "r²SCAN+rVV10 relaxation of a slab in our DFT code, 7 runs (80 to 170 atoms): 61 to 634 s each on 16 vCPUs (AMD EPYC, Intel Xeon).", "r²SCAN+rVV10 single point of a slab in our DFT code, 3 runs (170 atoms): 229 to 683 s each on 60 vCPUs (AMD EPYC, Intel Xeon).", "r²SCAN+rVV10 single point of a slab in our DFT code, 4 runs (80 to 90 atoms): 38 to 136 s each on 16 vCPUs (AMD EPYC)."]}